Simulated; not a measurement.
{"formula": "SrYRh2In4", "space_group": "Amm2", "property": "electric field gradients and quadrupole couplings", "method": {"name": "r²SCAN", "program": "dft", "known_error": "In our tests on 74 crystals, 83 quadrupole couplings of various elements lay typically 10% from the measured ones, and within 25% four times in five, though small ones can be far off."}, "notes": ["The gradients are for atoms at rest. Vzz is the tensor's principal value of largest size. A coupling is the size of eQVzz/h, for the isotope's tabulated quadrupole moment Q (Stone, IAEA, INDC(NDS)-0833, 2021). A site's number counts its element's sites in the structure's order.", "Spin–orbit coupling is left out, which can move the gradients at and beside In. In our tests it moved some heavy elements' by next to nothing, and Bi's in Bi₂Se₃ by over half."], "caution": "Some of these results are doubtful; see the notes after them.", "structure": {"cell": {"a": 7.888, "b": 4.423, "c": 10.37}, "sites": [["Sr", "2a", 0, 0, 0], ["Y", "2b", 0.5, 0, 0.129], ["Rh", "2a", 0, 0, 0.2789], ["Rh", "2b", 0.5, 0, 0.8506], ["In", "4c", 0.2014, 0, 0.7133], ["In", "4c", 0.3057, 0, 0.4153]], "relaxed_in": "r²SCAN", "starting_structure": "a calculated one from the Open Quantum Materials Database"}, "values": {"sites": {"Sr": {"Vzz_1e21_V_per_m2": 4.82, "asymmetry": 0.73, "isotope": "87Sr", "quadrupole_coupling_size_MHz": 35.5, "highest_NQR_line_MHz": 5.66}, "Y": {"Vzz_1e21_V_per_m2": 8.08, "asymmetry": 0.98}, "Rh1": {"Vzz_1e21_V_per_m2": 7.06, "asymmetry": 0.15}, "Rh2": {"Vzz_1e21_V_per_m2": 6.21, "asymmetry": 0.47}, "In1": {"Vzz_1e21_V_per_m2": 8.85, "asymmetry": 0.39, "Vzz_axis": "along c", "isotope": "115In", "quadrupole_coupling_size_MHz": 165, "highest_NQR_line_MHz": 27.2}, "In2": {"Vzz_1e21_V_per_m2": 8.44, "asymmetry": 0.14, "Vzz_axis": "along c", "isotope": "115In", "quadrupole_coupling_size_MHz": 158, "highest_NQR_line_MHz": 26.2}}}, "ground_state": {"method": "r²SCAN", "program": "dft", "energy_above_hull_meV_per_atom": 42, "magnetic_order": "none"}, "notes_on_the_results": {"notes": ["By Löwdin's projections, In1's p orbital along the axis of Vzz holds 0.68 electrons, and the two across it 0.74 each on average; In2's p orbital along the axis of Vzz holds 0.70 electrons, and the two across it 0.74 each on average. These counts move charge from anions to cations, so they compare only between sites with like neighbours, and to about 0.03 electron. In our tests an imbalance of under 0.2 electron followed the gradient poorly.", "At Sr, Y, Rh1 and Rh2, a coarser mesh of k-points may change the gradient by up to a quarter, or by 0.04 × 10²¹ V/m² where it is small.", "Where the asymmetry is near 1, Vzz's sign and axis say little."]}, "run_times": {"this_property": ["r²SCAN single point with electric field gradients, 2 runs (8 atoms): 24 s (1,024 k-points) and 34 s (2,240 k-points) on 16 vCPUs (AMD EPYC).", "r²SCAN single point (8 atoms, 450 k-points): 41 s on 4 vCPUs (AMD EPYC).", "Together these used 18 vCPU-minutes."]}}